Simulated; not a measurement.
{"material": "amorphous Ga₀.₈Ba₀.₂O₁.₄ on 4H-SiC", "family": "amorphous insulators on GaN and silicon carbide", "design": {"channel": "4H-SiC", "host": "Ga", "guest": "Ba", "share": 0.2, "nitrogen": 0}, "what": "one periodic stack of amorphous Ga₀.₈Ba₀.₂O₁.₄ and 4H-SiC(0001), with two interfaces", "formula": "Ba9Ga36C120H24O75Si120", "method": "Quenched from the melt with the learned potential PET-MAD, and partly relaxed in r²SCAN with the channel's inner planes held. The barriers use this stack's line-up, HSE06 edges for the channel, and dielectric-dependent PBE0 edges for the vibrating glass. The channel is two mirrored halves, whose backs are capped with hydrogen and face each other across a gap.", "check_against_measurements": {"summary": "Barriers for holes were compared with 18 photoemission values from three groups, mostly of simple oxides on GaN. A change of insulator within one group's values was 0.63 eV off, against 1.03 eV for predicting no change, but among the metal oxides alone it was hardly better than predicting no change. Barriers for electrons failed the same check (1.6 eV off, no better than no change), and oxynitrides, the interface's own dipole and the other properties are unchecked.", "properties": {"barrier for holes": {"bar": "missed, with an error in a change of 0.63 eV, where 0.5 was allowed and predicting no change gives 1.03", "least_change_taken_as_resolved": "0.65 eV"}}, "failed": {"barrier for electrons": "an error in a change of 1.63 eV, against a bar of 0.50 and 1.60 for predicting no change"}}, "known_limit": "Against 12 measured cases on GaN and SiC, ten of this method's conduction edges were within about 0.8 eV, as often high as low. MgO's was about 3 eV too low, and that of an oxide of Al and Ti 1.5 eV too high. So a change in the barrier for electrons between insulators was no better than predicting none.", "caveats": ["By our own rule, a cell is partly crystallised if its cations' strongest Bragg peak is over half a perfect crystal's. Glassy ones have 0.15 to 0.4 of it, and some lie between.", "The hybrid's gaps of these glasses can miss those of real films by about 2 eV either way. Silica's is 9.9 eV against a measured 8.9 (Afanas'ev and Stesmans, 2000), and MgO's barriers on GaN are 2.3 eV for holes and 0.1 for electrons, against a measured 1.2 and 2.8 (Supardan and colleagues, 2019)."], "quench_ps": 13.8, "partly_crystallised": false, "strongest_bragg_peak_of_the_cations": 0.166, "barriers_ev": {"electrons": -0.403, "holes": 2.549}, "r2scan_gap_at_one_k_point_ev": 2.155, "largest_force_left_ev_angstrom": 0.063, "structure_from_learned_potential": {"lattice_angstrom": [[9.228, 5.328, 0.0], [-9.228, 5.328, 0.0], [0.0, 0.0, 46.933]], "sites_fractional": [["Si", 0.0069, 0.5014, 0.5848], ["Si", 0.1646, 0.8338, 0.5847], ["Si", 0.9983, 0.0038, 0.5838], ["Si", 0.1655, 0.3319, 0.5843], ["Si", 0.3359, 0.6756, 0.5836], ["Si", 0.3302, 0.1653, 0.5847], ["Si", 0.4972, 0.5005, 0.5844], ["Si", 0.6664, 0.8368, 0.582], ["Si", 0.4999, 0.0054, 0.5826], ["Si", 0.6695, 0.3373, 0.5844], ["Si", 0.8281, 0.671, 0.5848], ["Si", 0.8305, 0.169, 0.5831], ["C", 0.1678, 0.6704, 0.5703], ["C", 0.3313, 0.0012, 0.5707], ["C", 0.167, 0.167, 0.5704], ["C", 0.332, 0.5031, 0.5714], ["C", 0.5017, 0.8396, 0.5696], ["C", 0.4986, 0.3339, 0.5718], ["C", 0.662, 0.6669, 0.5702], ["C", 0.8328, 0.0028, 0.5698], ["C", 0.666, 0.1709, 0.5698], ["C", 0.8361, 0.5051, 0.572], ["C", 0.9977, 0.8352, 0.5714], ["C", 0.9996, 0.3325, 0.5704], ["Si", 0.1666, 0.6672, 0.5304], ["Si", 0.3326, 0.0001, 0.5303], ["Si", 0.1668, 0.1665, 0.5304], ["Si", 0.333, 0.5005, 0.5307], ["Si", 0.5001, 0.8344, 0.5298], ["Si", 0.4995, 0.3332, 0.5308], ["Si", 0.6657, 0.6662, 0.5301], ["Si", 0.8335, 0.0007, 0.5299], ["Si", 0.6667, 0.1676, 0.53], ["Si", 0.8341, 0.5011, 0.5311], ["Si", 0.9995, 0.8334, 0.5308], ["Si", 0.0, 0.3332, 0.5304], ["C", 0.1667, 0.5, 0.517], ["C", 0.3333, 0.8333, 0.517], ["C", 0.1667, 1.0, 0.517], ["C", 0.3333, 0.3333, 0.517], ["C", 0.5, 0.6667, 0.517], ["C", 0.5, 0.1667, 0.517], ["C", 0.6667, 0.5, 0.517], ["C", 0.8333, 0.8333, 0.517], ["C", 0.6667, 1.0, 0.517], ["C", 0.8333, 0.3333, 0.517], ["C", 0.0, 0.6667, 0.517], ["C", 0.0, 0.1667, 0.517], ["Si", 0.1667, 0.5, 0.4766], ["Si", 0.3333, 0.8333, 0.4766], ["Si", 0.1667, 1.0, 0.4766], ["Si", 0.3333, 0.3333, 0.4766], ["Si", 0.5, 0.6667, 0.4766], ["Si", 0.5, 0.1667, 0.4766], ["Si", 0.6667, 0.5, 0.4766], ["Si", 0.8333, 0.8333, 0.4766], ["Si", 0.6667, 1.0, 0.4766], ["Si", 0.8333, 0.3333, 0.4766], ["Si", 0.0, 0.6667, 0.4766], ["Si", 0.0, 0.1667, 0.4766], ["C", 0.1667, 0.6667, 0.4632], ["C", 0.3333, 0.0, 0.4632], ["C", 0.1667, 0.1667, 0.4632], ["C", 0.3333, 0.5, 0.4632], ["C", 0.5, 0.8333, 0.4632], ["C", 0.5, 0.3333, 0.4632], ["C", 0.6667, 0.6667, 0.4632], ["C", 0.8333, 0.0, 0.4632], ["C", 0.6667, 0.1667, 0.4632], ["C", 0.8333, 0.5, 0.4632], ["C", 0.0, 0.8333, 0.4632], ["C", 0.0, 0.3333, 0.4632], ["Si", 0.1667, 0.6667, 0.4229], ["Si", 0.3333, 0.0, 0.4229], ["Si", 0.1667, 0.1667, 0.4229], ["Si", 0.3333, 0.5, 0.4229], ["Si", 0.5, 0.8333, 0.4229], ["Si", 0.5, 0.3333, 0.4229], ["Si", 0.6667, 0.6667, 0.4229], ["Si", 0.8333, 0.0, 0.4229], ["Si", 0.6667, 0.1667, 0.4229], ["Si", 0.8333, 0.5, 0.4229], ["Si", 0.0, 0.8333, 0.4229], ["Si", 0.0, 0.3333, 0.4229], ["C", 1.0, 0.5, 0.4097], ["C", 0.1667, 0.8333, 0.4097], ["C", 0.0, 0.0, 0.4097], ["C", 0.1667, 0.3333, 0.4097], ["C", 0.3333, 0.6667, 0.4097], ["C", 0.3333, 0.1667, 0.4097], ["C", 0.5, 0.5, 0.4097], ["C", 0.6667, 0.8333, 0.4097], ["C", 0.5, 1.0, 0.4097], ["C", 0.6667, 0.3333, 0.4097], ["C", 0.8333, 0.6667, 0.4097], ["C", 0.8333, 0.1667, 0.4097], ["Si", 1.0, 0.5, 0.3693], ["Si", 0.1667, 0.8333, 0.3693], ["Si", 0.0, 0.0, 0.3693], ["Si", 0.1667, 0.3333, 0.3693], ["Si", 0.3333, 0.6667, 0.3693], ["Si", 0.3333, 0.1667, 0.3693], ["Si", 0.5, 0.5, 0.3693], ["Si", 0.6667, 0.8333, 0.3693], ["Si", 0.5, 1.0, 0.3693], ["Si", 0.6667, 0.3333, 0.3693], ["Si", 0.8333, 0.6667, 0.3693], ["Si", 0.8333, 0.1667, 0.3693], ["C", 0.1667, 0.6667, 0.3559], ["C", 0.3333, 0.0, 0.3559], ["C", 0.1667, 0.1667, 0.3559], ["C", 0.3333, 0.5, 0.3559], ["C", 0.5, 0.8333, 0.3559], ["C", 0.5, 0.3333, 0.3559], ["C", 0.6667, 0.6667, 0.3559], ["C", 0.8333, 0.0, 0.3559], ["C", 0.6667, 0.1667, 0.3559], ["C", 0.8333, 0.5, 0.3559], ["C", 0.0, 0.8333, 0.3559], ["C", 0.0, 0.3333, 0.3559], ["H", 0.1667, 0.6667, 0.3331], ["H", 0.3333, 0.0, 0.3331], ["H", 0.1667, 0.1667, 0.3331], ["H", 0.3333, 0.5, 0.3331], ["H", 0.5, 0.8333, 0.3331], ["H", 0.5, 0.3333, 0.3331], ["H", 0.6667, 0.6667, 0.3331], ["H", 0.8333, 0.0, 0.3331], ["H", 0.6667, 0.1667, 0.3331], ["H", 0.8333, 0.5, 0.3331], ["H", 0.0, 0.8333, 0.3331], ["H", 0.0, 0.3333, 0.3331], ["Si", 0.9994, 0.5023, 0.9987], ["Si", 0.1662, 0.8342, 0.0011], ["Si", 0.0001, 0.0042, 0.0001], ["Si", 0.1668, 0.3364, 0.9997], ["Si", 0.3343, 0.6649, 0.9981], ["Si", 0.3319, 0.1681, 0.0002], ["Si", 0.5002, 0.4994, 0.0005], ["Si", 0.6646, 0.8341, 0.9999], ["Si", 0.4988, 0.0017, 0.0001], ["Si", 0.6639, 0.336, 0.0004], ["Si", 0.8348, 0.6715, 0.0002], ["Si", 0.8284, 0.1663, 0.9997], ["C", 0.1678, 0.6669, 0.0127], ["C", 0.3322, 0.0011, 0.0134], ["C", 0.1665, 0.1695, 0.0133], ["C", 0.3345, 0.5013, 0.0134], ["C", 0.4977, 0.834, 0.0125], ["C", 0.4983, 0.3338, 0.0138], ["C", 0.6664, 0.667, 0.0132], ["C", 0.8316, 0.0014, 0.0136], ["C", 0.664, 0.1687, 0.0136], ["C", 0.8326, 0.5026, 0.0127], ["C", 0.0004, 0.836, 0.0139], ["C", 0.998, 0.3345, 0.0123], ["Si", 0.1671, 0.6664, 0.0532], ["Si", 0.3332, 0.0001, 0.0537], ["Si", 0.1666, 0.1672, 0.0535], ["Si", 0.3336, 0.5004, 0.0535], ["Si", 0.4994, 0.8333, 0.0532], ["Si", 0.4996, 0.3334, 0.0539], ["Si", 0.6667, 0.6666, 0.0536], ["Si", 0.833, 0.0004, 0.0535], ["Si", 0.6663, 0.1669, 0.0537], ["Si", 0.8334, 0.5005, 0.0534], ["Si", 0.9999, 0.8337, 0.0538], ["Si", 0.9997, 0.3336, 0.053], ["C", 0.1667, 0.5, 0.0669], ["C", 0.3333, 0.8333, 0.0669], ["C", 0.1667, 1.0, 0.0669], ["C", 0.3333, 0.3333, 0.0669], ["C", 0.5, 0.6667, 0.0669], ["C", 0.5, 0.1667, 0.0669], ["C", 0.6667, 0.5, 0.0669], ["C", 0.8333, 0.8333, 0.0669], ["C", 0.6667, 1.0, 0.0669], ["C", 0.8333, 0.3333, 0.0669], ["C", 0.0, 0.6667, 0.0669], ["C", 0.0, 0.1667, 0.0669], ["Si", 0.1667, 0.5, 0.1073], ["Si", 0.3333, 0.8333, 0.1073], ["Si", 0.1667, 1.0, 0.1073], ["Si", 0.3333, 0.3333, 0.1073], ["Si", 0.5, 0.6667, 0.1073], ["Si", 0.5, 0.1667, 0.1073], ["Si", 0.6667, 0.5, 0.1073], ["Si", 0.8333, 0.8333, 0.1073], ["Si", 0.6667, 1.0, 0.1073], ["Si", 0.8333, 0.3333, 0.1073], ["Si", 0.0, 0.6667, 0.1073], ["Si", 0.0, 0.1667, 0.1073], ["C", 0.1667, 0.6667, 0.1207], ["C", 0.3333, 0.0, 0.1207], ["C", 0.1667, 0.1667, 0.1207], ["C", 0.3333, 0.5, 0.1207], ["C", 0.5, 0.8333, 0.1207], ["C", 0.5, 0.3333, 0.1207], ["C", 0.6667, 0.6667, 0.1207], ["C", 0.8333, 0.0, 0.1207], ["C", 0.6667, 0.1667, 0.1207], ["C", 0.8333, 0.5, 0.1207], ["C", 0.0, 0.8333, 0.1207], ["C", 0.0, 0.3333, 0.1207], ["Si", 0.1667, 0.6667, 0.161], ["Si", 0.3333, 0.0, 0.161], ["Si", 0.1667, 0.1667, 0.161], ["Si", 0.3333, 0.5, 0.161], ["Si", 0.5, 0.8333, 0.161], ["Si", 0.5, 0.3333, 0.161], ["Si", 0.6667, 0.6667, 0.161], ["Si", 0.8333, 0.0, 0.161], ["Si", 0.6667, 0.1667, 0.161], ["Si", 0.8333, 0.5, 0.161], ["Si", 0.0, 0.8333, 0.161], ["Si", 0.0, 0.3333, 0.161], ["C", 1.0, 0.5, 0.1742], ["C", 0.1667, 0.8333, 0.1742], ["C", 0.0, 0.0, 0.1742], ["C", 0.1667, 0.3333, 0.1742], ["C", 0.3333, 0.6667, 0.1742], ["C", 0.3333, 0.1667, 0.1742], ["C", 0.5, 0.5, 0.1742], ["C", 0.6667, 0.8333, 0.1742], ["C", 0.5, 1.0, 0.1742], ["C", 0.6667, 0.3333, 0.1742], ["C", 0.8333, 0.6667, 0.1742], ["C", 0.8333, 0.1667, 0.1742], ["Si", 1.0, 0.5, 0.2146], ["Si", 0.1667, 0.8333, 0.2146], ["Si", 0.0, 0.0, 0.2146], ["Si", 0.1667, 0.3333, 0.2146], ["Si", 0.3333, 0.6667, 0.2146], ["Si", 0.3333, 0.1667, 0.2146], ["Si", 0.5, 0.5, 0.2146], ["Si", 0.6667, 0.8333, 0.2146], ["Si", 0.5, 1.0, 0.2146], ["Si", 0.6667, 0.3333, 0.2146], ["Si", 0.8333, 0.6667, 0.2146], ["Si", 0.8333, 0.1667, 0.2146], ["C", 0.1667, 0.6667, 0.228], ["C", 0.3333, 0.0, 0.228], ["C", 0.1667, 0.1667, 0.228], ["C", 0.3333, 0.5, 0.228], ["C", 0.5, 0.8333, 0.228], ["C", 0.5, 0.3333, 0.228], ["C", 0.6667, 0.6667, 0.228], ["C", 0.8333, 0.0, 0.228], ["C", 0.6667, 0.1667, 0.228], ["C", 0.8333, 0.5, 0.228], ["C", 0.0, 0.8333, 0.228], ["C", 0.0, 0.3333, 0.228], ["H", 0.1667, 0.6667, 0.2508], ["H", 0.3333, 0.0, 0.2508], ["H", 0.1667, 0.1667, 0.2508], ["H", 0.3333, 0.5, 0.2508], ["H", 0.5, 0.8333, 0.2508], ["H", 0.5, 0.3333, 0.2508], ["H", 0.6667, 0.6667, 0.2508], ["H", 0.8333, 0.0, 0.2508], ["H", 0.6667, 0.1667, 0.2508], ["H", 0.8333, 0.5, 0.2508], ["H", 0.0, 0.8333, 0.2508], ["H", 0.0, 0.3333, 0.2508], ["O", 0.8089, 0.157, 0.618], ["Ga", 0.6138, 0.2658, 0.698], ["O", 0.5067, 0.2099, 0.6636], ["Ga", 0.1478, 0.1726, 0.6447], ["O", 0.9606, 0.6692, 0.9102], ["O", 0.493, 0.1733, 0.9226], ["Ga", 0.6569, 0.1753, 0.6418], ["Ga", 0.3944, 0.0605, 0.886], ["O", 0.479, 0.4213, 0.8553], ["Ga", 0.973, 0.899, 0.6868], ["Ga", 0.9017, 0.2268, 0.6907], ["O", 0.6659, 0.8265, 0.9656], ["Ga", 0.8306, 0.8523, 0.9486], ["Ga", 0.3877, 0.9296, 0.707], ["O", 0.3403, 0.6511, 0.9633], ["O", 0.0151, 0.9985, 0.7221], ["O", 0.6489, 0.7182, 0.719], ["Ga", 0.3375, 0.4945, 0.9464], ["Ga", 0.7063, 0.3438, 0.8917], ["Ga", 0.1873, 0.099, 0.8032], ["O", 0.3203, 0.1569, 0.6209], ["O", 0.428, 0.9364, 0.8622], ["O", 0.6615, 0.3428, 0.8116], ["Ba", 0.9961, 0.2148, 0.9225], ["O", 0.9431, 0.3197, 0.8201], ["Ga", 0.6061, 0.5771, 0.8801], ["O", 0.4965, 0.0135, 0.9646], ["O", 0.9902, 0.2131, 0.7558], ["O", 0.6701, 0.8423, 0.6174], ["Ga", 0.3278, 0.0041, 0.9451], ["O", 0.0542, 0.3952, 0.7034], ["Ga", 0.4815, 0.851, 0.6421], ["O", 0.8407, 0.9143, 0.9136], ["Ba", 0.8995, 0.5575, 0.6525], ["O", 0.8512, 0.6916, 0.9646], ["O", 0.8066, 0.6781, 0.6192], ["O", 0.6736, 0.3324, 0.6194], ["O", 0.2152, 0.8524, 0.7253], ["O", 0.0302, 0.4992, 0.6184], ["O", 0.2351, 0.1063, 0.764], ["O", 0.2606, 0.9232, 0.9111], ["O", 0.3539, 0.8889, 0.6675], ["O", 0.9801, 0.1551, 0.6641], ["O", 0.1267, 0.2309, 0.8114], ["O", 0.8572, 0.4535, 0.8655], ["Ga", 0.8472, 0.4267, 0.8261], ["Ga", 0.0469, 0.3161, 0.7883], ["Ba", 0.2274, 0.3005, 0.7253], ["O", 0.1607, 0.4997, 0.7749], ["Ga", 0.07, 0.7688, 0.8026], ["O", 0.1746, 0.3472, 0.965], ["Ga", 0.6463, 0.8659, 0.6915], ["O", 0.9982, 0.5157, 0.9641], ["Ba", 0.2265, 0.5135, 0.6571], ["O", 0.3381, 0.1657, 0.9652], ["O", 0.8091, 0.1644, 0.9652], ["O", 0.4677, 0.6265, 0.892], ["O", 0.6349, 0.4601, 0.9074], ["O", 0.9235, 0.5804, 0.8019], ["O", 0.3544, 0.7015, 0.6178], ["O", 0.2677, 0.8036, 0.8005], ["Ga", 0.3243, 0.311, 0.8807], ["Ga", 0.0074, 0.6726, 0.9465], ["O", 0.4694, 0.67, 0.7786], ["O", 0.9912, 0.0204, 0.6187], ["Ga", 0.2787, 0.9829, 0.6448], ["O", 0.9114, 0.7105, 0.6984], ["O", 0.7725, 0.2825, 0.6756], ["O", 0.1429, 0.0082, 0.6661], ["O", 0.3227, 0.644, 0.8362], ["Ba", 0.5036, 0.1118, 0.7766], ["O", 0.1605, 0.5591, 0.8964], ["Ga", 0.6517, 0.6805, 0.642], ["O", 0.5163, 0.7198, 0.6642], ["Ga", 0.3045, 0.6422, 0.796], ["O", 0.7877, 0.0502, 0.7103], ["O", 0.7323, 0.7195, 0.8571], ["O", 0.4938, 0.4847, 0.9647], ["Ga", 0.0298, 0.2397, 0.8448], ["O", 0.3402, 0.3592, 0.9196], ["O", 0.7352, 0.911, 0.7671], ["Ba", 0.992, 0.5642, 0.7398], ["O", 0.5024, 0.1148, 0.721], ["O", 0.6315, 0.5294, 0.6677], ["O", 0.0003, 0.7846, 0.7661], ["O", 0.2722, 0.1283, 0.8733], ["O", 0.9951, 0.0048, 0.9656], ["Ga", 0.296, 0.5615, 0.873], ["O", 0.5028, 0.5009, 0.6202], ["Ga", 0.4726, 0.3565, 0.6495], ["Ga", 0.7108, 0.5989, 0.7041], ["O", 0.9147, 0.0942, 0.8663], ["O", 0.4987, 0.0128, 0.6183], ["O", 0.1675, 0.8367, 0.9655], ["Ga", 0.6612, 0.1805, 0.9459], ["O", 0.568, 0.2126, 0.8674], ["Ga", 0.5683, 0.779, 0.7483], ["O", 0.0523, 0.9209, 0.8171], ["O", 0.7653, 0.237, 0.9125], ["O", 0.1724, 0.321, 0.6186], ["O", 0.0981, 0.7253, 0.8508], ["O", 0.4933, 0.8403, 0.7187], ["Ga", 0.8292, 0.0141, 0.64], ["O", 0.6516, 0.3335, 0.965], ["O", 0.8018, 0.8582, 0.6671], ["O", 0.6877, 0.4307, 0.7201], ["O", 0.654, 0.0032, 0.6601], ["O", 0.3692, 0.1523, 0.8149], ["O", 0.1909, 0.3594, 0.8674], ["Ba", 0.0103, 0.9, 0.8766], ["Ga", 0.0301, 0.6022, 0.8823], ["Ga", 0.8747, 0.0308, 0.7426], ["O", 0.3029, 0.316, 0.6683], ["Ga", 0.2878, 0.8013, 0.8418], ["O", 0.1664, 0.8381, 0.6193], ["Ga", 0.5116, 0.2833, 0.8375], ["Ba", 0.6553, 0.92, 0.8805], ["Ga", 0.4988, 0.3418, 0.9387], ["Ga", 0.1246, 0.9354, 0.7444], ["Ba", 0.7413, 0.7056, 0.8042]]}, "structure_after_r2scan": {"lattice_angstrom": [[9.228, 5.328, 0.0], [-9.228, 5.328, 0.0], [0.0, 0.0, 46.933]], "sites_fractional": [["Si", 0.0078, 0.4994, 0.5847], ["Si", 0.1652, 0.8322, 0.5847], ["Si", 0.9988, 0.0017, 0.5836], ["Si", 0.1656, 0.3297, 0.5842], ["Si", 0.3357, 0.6726, 0.5836], ["Si", 0.3308, 0.1637, 0.5843], ["Si", 0.4974, 0.4985, 0.5842], ["Si", 0.6666, 0.8345, 0.582], ["Si", 0.4995, 0.0026, 0.5827], ["Si", 0.6689, 0.3348, 0.5846], ["Si", 0.8286, 0.6689, 0.5847], ["Si", 0.8307, 0.167, 0.5831], ["C", 0.1681, 0.6688, 0.5704], ["C", 0.3318, 0.9996, 0.5707], ["C", 0.1672, 0.1651, 0.5703], ["C", 0.332, 0.5009, 0.5715], ["C", 0.5018, 0.8373, 0.5698], ["C", 0.499, 0.3322, 0.5717], ["C", 0.6625, 0.6653, 0.5702], ["C", 0.8329, 0.0011, 0.57], ["C", 0.6659, 0.1688, 0.5701], ["C", 0.8361, 0.5027, 0.5723], ["C", 0.9981, 0.8334, 0.5714], ["C", 0.9995, 0.3304, 0.5704], ["Si", 0.1667, 0.667, 0.5304], ["Si", 0.3327, 0.9998, 0.5303], ["Si", 0.1668, 0.1661, 0.5302], ["Si", 0.3329, 0.5001, 0.5307], ["Si", 0.5001, 0.8341, 0.5299], ["Si", 0.4996, 0.3329, 0.5307], ["Si", 0.6657, 0.666, 0.5301], ["Si", 0.8335, 0.0004, 0.5299], ["Si", 0.6666, 0.1672, 0.5301], ["Si", 0.8341, 0.5007, 0.5311], ["Si", 0.9996, 0.833, 0.5308], ["Si", 0.9999, 0.3327, 0.5304], ["C", 0.1667, 0.5, 0.517], ["C", 0.3333, 0.8333, 0.517], ["C", 0.1667, 1.0, 0.517], ["C", 0.3333, 0.3333, 0.517], ["C", 0.5, 0.6667, 0.517], ["C", 0.5, 0.1667, 0.517], ["C", 0.6667, 0.5, 0.517], ["C", 0.8333, 0.8333, 0.517], ["C", 0.6667, 1.0, 0.517], ["C", 0.8333, 0.3333, 0.517], ["C", 0.0, 0.6667, 0.517], ["C", 0.0, 0.1667, 0.517], ["Si", 0.1667, 0.5, 0.4766], ["Si", 0.3333, 0.8333, 0.4766], ["Si", 0.1667, 1.0, 0.4766], ["Si", 0.3333, 0.3333, 0.4766], ["Si", 0.5, 0.6667, 0.4766], ["Si", 0.5, 0.1667, 0.4766], ["Si", 0.6667, 0.5, 0.4766], ["Si", 0.8333, 0.8333, 0.4766], ["Si", 0.6667, 1.0, 0.4766], ["Si", 0.8333, 0.3333, 0.4766], ["Si", 0.0, 0.6667, 0.4766], ["Si", 0.0, 0.1667, 0.4766], ["C", 0.1667, 0.6667, 0.4632], ["C", 0.3333, 0.0, 0.4632], ["C", 0.1667, 0.1667, 0.4632], ["C", 0.3333, 0.5, 0.4632], ["C", 0.5, 0.8333, 0.4632], ["C", 0.5, 0.3333, 0.4632], ["C", 0.6667, 0.6667, 0.4632], ["C", 0.8333, 0.0, 0.4632], ["C", 0.6667, 0.1667, 0.4632], ["C", 0.8333, 0.5, 0.4632], ["C", 0.0, 0.8333, 0.4632], ["C", 0.0, 0.3333, 0.4632], ["Si", 0.1667, 0.6667, 0.4229], ["Si", 0.3333, 0.0, 0.4229], ["Si", 0.1667, 0.1667, 0.4229], ["Si", 0.3333, 0.5, 0.4229], ["Si", 0.5, 0.8333, 0.4229], ["Si", 0.5, 0.3333, 0.4229], ["Si", 0.6667, 0.6667, 0.4229], ["Si", 0.8333, 0.0, 0.4229], ["Si", 0.6667, 0.1667, 0.4229], ["Si", 0.8333, 0.5, 0.4229], ["Si", 0.0, 0.8333, 0.4229], ["Si", 0.0, 0.3333, 0.4229], ["C", 1.0, 0.5, 0.4097], ["C", 0.1667, 0.8333, 0.4097], ["C", 0.0, 0.0, 0.4097], ["C", 0.1667, 0.3333, 0.4097], ["C", 0.3333, 0.6667, 0.4097], ["C", 0.3333, 0.1667, 0.4097], ["C", 0.5, 0.5, 0.4097], ["C", 0.6667, 0.8333, 0.4097], ["C", 0.5, 1.0, 0.4097], ["C", 0.6667, 0.3333, 0.4097], ["C", 0.8333, 0.6667, 0.4097], ["C", 0.8333, 0.1667, 0.4097], ["Si", 1.0, 0.5, 0.3693], ["Si", 0.1667, 0.8333, 0.3693], ["Si", 0.0, 0.0, 0.3693], ["Si", 0.1667, 0.3333, 0.3693], ["Si", 0.3333, 0.6667, 0.3693], ["Si", 0.3333, 0.1667, 0.3693], ["Si", 0.5, 0.5, 0.3693], ["Si", 0.6667, 0.8333, 0.3693], ["Si", 0.5, 1.0, 0.3693], ["Si", 0.6667, 0.3333, 0.3693], ["Si", 0.8333, 0.6667, 0.3693], ["Si", 0.8333, 0.1667, 0.3693], ["C", 0.1667, 0.6667, 0.3559], ["C", 0.3333, 0.0, 0.3559], ["C", 0.1667, 0.1667, 0.3559], ["C", 0.3333, 0.5, 0.3559], ["C", 0.5, 0.8333, 0.3559], ["C", 0.5, 0.3333, 0.3559], ["C", 0.6667, 0.6667, 0.3559], ["C", 0.8333, 0.0, 0.3559], ["C", 0.6667, 0.1667, 0.3559], ["C", 0.8333, 0.5, 0.3559], ["C", 0.0, 0.8333, 0.3559], ["C", 0.0, 0.3333, 0.3559], ["H", 0.1667, 0.6667, 0.3331], ["H", 0.3333, 0.0, 0.3331], ["H", 0.1667, 0.1667, 0.3331], ["H", 0.3333, 0.5, 0.3331], ["H", 0.5, 0.8333, 0.3331], ["H", 0.5, 0.3333, 0.3331], ["H", 0.6667, 0.6667, 0.3331], ["H", 0.8333, 0.0, 0.3331], ["H", 0.6667, 0.1667, 0.3331], ["H", 0.8333, 0.5, 0.3331], ["H", 0.0, 0.8333, 0.3331], ["H", 0.0, 0.3333, 0.3331], ["Si", 0.0004, 0.4996, 0.999], ["Si", 0.1668, 0.8318, 0.0011], ["Si", 0.0003, 0.0014, 0.0003], ["Si", 0.1674, 0.3336, 0.9998], ["Si", 0.3352, 0.6623, 0.998], ["Si", 0.3326, 0.1653, 0.0001], ["Si", 0.5016, 0.4971, 0.0006], ["Si", 0.666, 0.8319, 0.9998], ["Si", 0.4999, 0.9989, 0.0004], ["Si", 0.6652, 0.3335, 0.0005], ["Si", 0.8361, 0.6684, 0.0004], ["Si", 0.8301, 0.1639, 0.0], ["C", 0.1688, 0.665, 0.0126], ["C", 0.333, 0.9988, 0.0134], ["C", 0.1673, 0.167, 0.0131], ["C", 0.3353, 0.4989, 0.0134], ["C", 0.4988, 0.8316, 0.0125], ["C", 0.4993, 0.3314, 0.0137], ["C", 0.6676, 0.665, 0.0131], ["C", 0.8325, 0.9993, 0.0137], ["C", 0.6652, 0.1666, 0.0136], ["C", 0.8335, 0.5, 0.0128], ["C", 0.0013, 0.8339, 0.0138], ["C", 0.9993, 0.3324, 0.0125], ["Si", 0.1674, 0.6661, 0.0532], ["Si", 0.3332, 0.9997, 0.0537], ["Si", 0.1667, 0.1667, 0.0535], ["Si", 0.3337, 0.5, 0.0535], ["Si", 0.4994, 0.8327, 0.0532], ["Si", 0.4996, 0.3329, 0.0538], ["Si", 0.6669, 0.6662, 0.0535], ["Si", 0.8331, 0.9999, 0.0535], ["Si", 0.6663, 0.1666, 0.0537], ["Si", 0.8333, 0.5, 0.0534], ["Si", 0.0, 0.8334, 0.0538], ["Si", 0.9999, 0.3332, 0.0531], ["C", 0.1667, 0.5, 0.0669], ["C", 0.3333, 0.8333, 0.0669], ["C", 0.1667, 1.0, 0.0669], ["C", 0.3333, 0.3333, 0.0669], ["C", 0.5, 0.6667, 0.0669], ["C", 0.5, 0.1667, 0.0669], ["C", 0.6667, 0.5, 0.0669], ["C", 0.8333, 0.8333, 0.0669], ["C", 0.6667, 1.0, 0.0669], ["C", 0.8333, 0.3333, 0.0669], ["C", 0.0, 0.6667, 0.0669], ["C", 0.0, 0.1667, 0.0669], ["Si", 0.1667, 0.5, 0.1073], ["Si", 0.3333, 0.8333, 0.1073], ["Si", 0.1667, 1.0, 0.1073], ["Si", 0.3333, 0.3333, 0.1073], ["Si", 0.5, 0.6667, 0.1073], ["Si", 0.5, 0.1667, 0.1073], ["Si", 0.6667, 0.5, 0.1073], ["Si", 0.8333, 0.8333, 0.1073], ["Si", 0.6667, 1.0, 0.1073], ["Si", 0.8333, 0.3333, 0.1073], ["Si", 0.0, 0.6667, 0.1073], ["Si", 0.0, 0.1667, 0.1073], ["C", 0.1667, 0.6667, 0.1207], ["C", 0.3333, 0.0, 0.1207], ["C", 0.1667, 0.1667, 0.1207], ["C", 0.3333, 0.5, 0.1207], ["C", 0.5, 0.8333, 0.1207], ["C", 0.5, 0.3333, 0.1207], ["C", 0.6667, 0.6667, 0.1207], ["C", 0.8333, 0.0, 0.1207], ["C", 0.6667, 0.1667, 0.1207], ["C", 0.8333, 0.5, 0.1207], ["C", 0.0, 0.8333, 0.1207], ["C", 0.0, 0.3333, 0.1207], ["Si", 0.1667, 0.6667, 0.161], ["Si", 0.3333, 0.0, 0.161], ["Si", 0.1667, 0.1667, 0.161], ["Si", 0.3333, 0.5, 0.161], ["Si", 0.5, 0.8333, 0.161], ["Si", 0.5, 0.3333, 0.161], ["Si", 0.6667, 0.6667, 0.161], ["Si", 0.8333, 0.0, 0.161], ["Si", 0.6667, 0.1667, 0.161], ["Si", 0.8333, 0.5, 0.161], ["Si", 0.0, 0.8333, 0.161], ["Si", 0.0, 0.3333, 0.161], ["C", 1.0, 0.5, 0.1742], ["C", 0.1667, 0.8333, 0.1742], ["C", 0.0, 0.0, 0.1742], ["C", 0.1667, 0.3333, 0.1742], ["C", 0.3333, 0.6667, 0.1742], ["C", 0.3333, 0.1667, 0.1742], ["C", 0.5, 0.5, 0.1742], ["C", 0.6667, 0.8333, 0.1742], ["C", 0.5, 1.0, 0.1742], ["C", 0.6667, 0.3333, 0.1742], ["C", 0.8333, 0.6667, 0.1742], ["C", 0.8333, 0.1667, 0.1742], ["Si", 1.0, 0.5, 0.2146], ["Si", 0.1667, 0.8333, 0.2146], ["Si", 0.0, 0.0, 0.2146], ["Si", 0.1667, 0.3333, 0.2146], ["Si", 0.3333, 0.6667, 0.2146], ["Si", 0.3333, 0.1667, 0.2146], ["Si", 0.5, 0.5, 0.2146], ["Si", 0.6667, 0.8333, 0.2146], ["Si", 0.5, 1.0, 0.2146], ["Si", 0.6667, 0.3333, 0.2146], ["Si", 0.8333, 0.6667, 0.2146], ["Si", 0.8333, 0.1667, 0.2146], ["C", 0.1667, 0.6667, 0.228], ["C", 0.3333, 0.0, 0.228], ["C", 0.1667, 0.1667, 0.228], ["C", 0.3333, 0.5, 0.228], ["C", 0.5, 0.8333, 0.228], ["C", 0.5, 0.3333, 0.228], ["C", 0.6667, 0.6667, 0.228], ["C", 0.8333, 0.0, 0.228], ["C", 0.6667, 0.1667, 0.228], ["C", 0.8333, 0.5, 0.228], ["C", 0.0, 0.8333, 0.228], ["C", 0.0, 0.3333, 0.228], ["H", 0.1667, 0.6667, 0.2508], ["H", 0.3333, 0.0, 0.2508], ["H", 0.1667, 0.1667, 0.2508], ["H", 0.3333, 0.5, 0.2508], ["H", 0.5, 0.8333, 0.2508], ["H", 0.5, 0.3333, 0.2508], ["H", 0.6667, 0.6667, 0.2508], ["H", 0.8333, 0.0, 0.2508], ["H", 0.6667, 0.1667, 0.2508], ["H", 0.8333, 0.5, 0.2508], ["H", 0.0, 0.8333, 0.2508], ["H", 0.0, 0.3333, 0.2508], ["O", 0.8092, 0.1531, 0.6183], ["Ga", 0.615, 0.2549, 0.6979], ["O", 0.507, 0.1987, 0.6636], ["Ga", 0.1513, 0.1662, 0.644], ["O", 0.9691, 0.6586, 0.9098], ["O", 0.4971, 0.1674, 0.9228], ["Ga", 0.659, 0.1696, 0.6416], ["Ga", 0.4028, 0.0521, 0.8865], ["O", 0.4949, 0.4096, 0.8546], ["Ga", 0.9775, 0.8891, 0.6862], ["Ga", 0.9052, 0.2197, 0.6906], ["O", 0.6683, 0.8234, 0.9655], ["Ga", 0.8312, 0.843, 0.949], ["Ga", 0.3902, 0.9176, 0.7066], ["O", 0.342, 0.6467, 0.9632], ["O", 0.0189, 0.9845, 0.7221], ["O", 0.6536, 0.7089, 0.7184], ["Ga", 0.3399, 0.4888, 0.9471], ["Ga", 0.7156, 0.3362, 0.8919], ["Ga", 0.1959, 0.0833, 0.803], ["O", 0.3232, 0.1552, 0.6207], ["O", 0.4346, 0.9257, 0.8627], ["O", 0.6709, 0.312, 0.8117], ["Ba", 0.9993, 0.1981, 0.9234], ["O", 0.9605, 0.3118, 0.8205], ["Ga", 0.6205, 0.5692, 0.8789], ["O", 0.4985, 0.0087, 0.9648], ["O", 0.9966, 0.203, 0.7557], ["O", 0.6707, 0.8385, 0.6176], ["Ga", 0.3316, 0.9995, 0.9454], ["O", 0.0585, 0.3856, 0.7037], ["Ga", 0.4857, 0.8445, 0.6418], ["O", 0.8452, 0.9002, 0.9136], ["Ba", 0.9034, 0.554, 0.6519], ["O", 0.8535, 0.6854, 0.9645], ["O", 0.808, 0.6741, 0.6193], ["O", 0.6695, 0.3274, 0.6198], ["O", 0.2182, 0.8368, 0.7253], ["O", 0.0326, 0.4955, 0.6182], ["O", 0.2407, 0.0891, 0.7638], ["O", 0.2666, 0.9161, 0.9113], ["O", 0.3556, 0.8788, 0.6673], ["O", 0.9838, 0.1495, 0.664], ["O", 0.1376, 0.2166, 0.8111], ["O", 0.867, 0.4428, 0.8655], ["Ga", 0.8557, 0.4094, 0.8262], ["Ga", 0.0596, 0.3041, 0.7882], ["Ba", 0.2319, 0.2838, 0.7234], ["O", 0.1716, 0.4874, 0.7746], ["Ga", 0.0744, 0.7514, 0.8038], ["O", 0.1763, 0.3421, 0.965], ["Ga", 0.6515, 0.8596, 0.6911], ["O", 0.9993, 0.5107, 0.9643], ["Ba", 0.2273, 0.5051, 0.6567], ["O", 0.3399, 0.1618, 0.9649], ["O", 0.8119, 0.1596, 0.9655], ["O", 0.4844, 0.6226, 0.8896], ["O", 0.643, 0.4523, 0.9071], ["O", 0.9267, 0.5636, 0.8022], ["O", 0.3555, 0.6961, 0.618], ["O", 0.2741, 0.7913, 0.8002], ["Ga", 0.3396, 0.3063, 0.8807], ["Ga", 0.0114, 0.6678, 0.9467], ["O", 0.4798, 0.6653, 0.7786], ["O", 0.993, 0.0166, 0.6186], ["Ga", 0.2864, 0.9794, 0.6445], ["O", 0.9148, 0.7006, 0.6982], ["O", 0.7755, 0.2759, 0.6757], ["O", 0.1479, 0.002, 0.6661], ["O", 0.3352, 0.6372, 0.8356], ["Ba", 0.5057, 0.0849, 0.7765], ["O", 0.1765, 0.5571, 0.8953], ["Ga", 0.6526, 0.673, 0.6416], ["O", 0.5196, 0.7126, 0.6642], ["Ga", 0.3127, 0.6312, 0.7958], ["O", 0.7926, 0.044, 0.7106], ["O", 0.7483, 0.7123, 0.8564], ["O", 0.4969, 0.4817, 0.9649], ["Ga", 0.0454, 0.2299, 0.8449], ["O", 0.3497, 0.3585, 0.9194], ["O", 0.7434, 0.9002, 0.7665], ["Ba", 0.9984, 0.5504, 0.7402], ["O", 0.5028, 0.1031, 0.7208], ["O", 0.6346, 0.5212, 0.6671], ["O", 0.005, 0.7686, 0.7667], ["O", 0.2833, 0.1222, 0.8733], ["O", 0.9943, 0.9994, 0.9656], ["Ga", 0.3096, 0.5541, 0.8722], ["O", 0.504, 0.4972, 0.62], ["Ga", 0.4771, 0.3476, 0.6481], ["Ga", 0.714, 0.5888, 0.7035], ["O", 0.9285, 0.0864, 0.8667], ["O", 0.4983, 0.0076, 0.6187], ["O", 0.1688, 0.834, 0.9654], ["Ga", 0.6653, 0.1754, 0.9463], ["O", 0.5786, 0.2005, 0.8679], ["Ga", 0.5755, 0.7692, 0.7477], ["O", 0.0587, 0.907, 0.8172], ["O", 0.7721, 0.2296, 0.9132], ["O", 0.1728, 0.316, 0.6185], ["O", 0.1066, 0.7144, 0.8498], ["O", 0.4992, 0.8324, 0.7187], ["Ga", 0.8321, 0.0091, 0.6398], ["O", 0.6538, 0.3288, 0.965], ["O", 0.8065, 0.8528, 0.667], ["O", 0.6848, 0.4196, 0.7199], ["O", 0.6568, 0.9967, 0.6603], ["O", 0.3775, 0.1356, 0.8148], ["O", 0.2071, 0.3535, 0.8664], ["Ba", 0.0195, 0.8916, 0.8768], ["Ga", 0.0401, 0.5932, 0.882], ["Ga", 0.8822, 0.0213, 0.7422], ["O", 0.3081, 0.3093, 0.6674], ["Ga", 0.2977, 0.792, 0.8416], ["O", 0.1682, 0.8362, 0.6194], ["Ga", 0.5216, 0.2659, 0.8372], ["Ba", 0.6657, 0.9128, 0.8807], ["Ga", 0.5043, 0.3376, 0.9392], ["Ga", 0.1267, 0.9185, 0.7446], ["Ba", 0.754, 0.7031, 0.8036]]}, "definitions": "The barrier for holes is the channel's valence edge less the insulator's, and that for electrons is the insulator's conduction edge less the channel's. By our own rule, the glass's valence edge passes over one filled level for every 20 anions, which in oxides usually puts it 0.2 to 0.7 eV under the highest, and with nitrogen can put it further. Its conduction edge passes over up to as many empty levels that are spread over fewer than ten atoms.", "run_times": ["r²SCAN and HSE06 on the channel's crystal (8 atoms): 8 s on 16 vCPUs (Intel Xeon).", "melt, quench and vibrations of the glass with PET-MAD, 6 runs (120 atoms): 3,152 to 3,788 s each on 4 vCPUs (AMD EPYC).", "r²SCAN relaxation of the glass in the DFT code, 6 runs (120 atoms): 149 to 359 s each on 16 vCPUs (AMD EPYC, Intel Xeon).", "levels of the glass in the DFT code, once with HSE06 and twice with dielectric-dependent PBE0, 6 runs (120 atoms): 638 to 906 s each on 16 vCPUs (AMD EPYC, Intel Xeon).", "melt and quench of the insulator on the channel with PET-MAD, 10 runs (288 atoms): 1,156 to 4,419 s each on 16 vCPUs (AMD EPYC).", "r²SCAN relaxation of the stack in the DFT code, 10 runs (384 atoms): 206 to 822 s each on 16 vCPUs (Intel Xeon)."]}